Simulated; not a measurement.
{"formula": "Sr2In2O5", "space_group": "Ima2", "property": "point defect", "of": {"defect": "Li on Sr's site"}, "method": {"name": "DD-RSH-CAM supercell at one k-point, with the atoms held where r²SCAN left them after a search in PBEsol, and corrected for its size", "program": "VASP 6.6.1, with our DFT code for the band gap and the permittivities, and pydefect 0.10.1 for the correction", "known_error": "Four deep acceptors' levels were 0.4 to 1.2 eV deeper than measured."}, "notes": ["Charges from +1 to −1 were calculated, in a supercell of 90 atoms whose images lie 12.2 Å apart. There, at one mean-value k-point, away from Γ, VASP relaxed eight defect structures with PBEsol, and then, with r²SCAN, the best at each charge that the defect held. A relaxation stops, often at its first step in the second functional, once it is predicted to gain under 4 meV more in the first or 8 meV in the second, and that gain is counted. One that runs out of steps may have up to 50 meV left. The size correction (after Kumagai and Oba) uses a static permittivity of 11.4 to 15.8 by axis.", "In our tests on nine oxides of Zn, Cd or main-group metals, DD-RSH-CAM's gap was always wider than the measured one, by 0.7 eV on average. So this gap may be too wide, and levels may lie nearer one edge or both than is given.", "The remaining notes are on the crystal's structure and ground state.", "The gap of an oxide of Zn, Cd, In or tetravalent Sn in r²SCAN is often half the real one."], "caution": "Some of these results are doubtful; see the notes after them.", "structure": {"cell": {"a": 15.862, "b": 6.066, "c": 5.837}, "sites": [["Sr", "8c", 0.107, 0.025, 0], ["In", "4a", 0, 0, 0.4866], ["In", "4b", 0.25, 0.5634, 0.028], ["O", "4b", 0.25, 0.6178, 0.3858], ["O", "8c", 0.0161, 0.7442, 0.2403], ["O", "8c", 0.1385, 0.0782, 0.4436]], "relaxed_in": "r²SCAN", "starting_structure": "a measured one from the Crystallography Open Database"}, "values": {"host_band_gap_eV": 3.56, "stable_charges": [1, 0, -1], "further_charges_may_be_stable": true, "transition_levels": [{"charges": "+1/0", "above_valence_band_eV": 0.53, "below_conduction_band_eV": 3.03}, {"charges": "0/-1", "above_valence_band_eV": 0.91, "below_conduction_band_eV": 2.65}]}, "ground_state": {"method": "r²SCAN", "program": "our DFT code", "energy_above_hull_meV_per_atom": 46, "magnetic_order": "none"}, "notes_on_the_results": {"notes": ["VASP then ran DD-RSH-CAM on three of the defect's structures and on the perfect cell, with the atoms held. Those are the states that were stable in r²SCAN or might become so, and the hybrid hasn't tested any other charge. The valence-band top is the perfect cell's highest level, moved by r²SCAN's step from its k-point to the true top, and the gap of 3.6 eV is DD-RSH-CAM's by our DFT code. DD-RSH-CAM's share of exact exchange falls from 100% at short range to 26% at long range, which is the inverse of the crystal's electronic permittivity, and is half way between at 0.4 Å.", "As the Fermi level rises through the gap, the defect's charge goes from +1 to 0, then −1. (+1/0) lies 0.53 eV above the valence-band top and 3.03 eV below the conduction-band bottom. (0/−1) lies 0.91 eV above the valence-band top and 2.65 eV below the conduction-band bottom.", "Counting from the valence-band top, the study from r²SCAN's energies, in HSE06's gap of 2.3 eV, has (0/−1) at 0.34 eV. That puts (0/−1) 1.96 eV below HSE06's conduction-band bottom. That study's energy at a charge of 0 isn't plain r²SCAN's, whose self-interaction tends to spread a carrier. The trapped hole's energy is taken from its orbital, as calculated in the same structure without that carrier.", "At a charge of −1, it has 3 O at 1.95 to 2.07 Å, where Sr had 7 O at 2.48 to 2.81 Å (of which 4 O are now 3.19 to 3.74 Å away), and lies 0.9 Å off the site. At a charge of 0, with one unpaired electron and 69% of the atoms' spin on one O, it has 3 O at 1.96 to 2.07 Å, where Sr had 7 O at 2.48 to 2.81 Å (of which 4 O are now 3.19 to 3.67 Å away), and lies 0.9 Å off the site. At a charge of +1, it has 4 O at 1.96 to 2.56 Å, where Sr had 7 O at 2.48 to 2.81 Å (of which 3 O are now 2.96 to 3.21 Å away), and lies 0.3 Å off the site, and one O atom has moved 2.1 Å off its site.", "At a charge of 0, DD-RSH-CAM leaves a force of 1.0 eV/Å, net of any in the perfect cell, on an atom, so that state might gain up to some tenths of an eV by relaxing. With self-interaction taken out, the study in r²SCAN traps a hole 0.34 eV from the valence-band top, at a charge of 0. Methods can differ by half an eV or more on such a carrier, even on one structure.", "Places off the site weren't searched at a charge of −1, and so small an ion may lie lower at one. This Li has no valence electron left to give once the defect's charge is −1, so at +1 the further holes are on the host's atoms, some of which may have formed a new bond. Only the nearest neighbours are listed, so longer bonds may be left out.", "No starting structure put a second hole into the first one's distortion, so a state with two may lie lower than any here, which would deepen its level or add one."]}, "run_times": {"this_property": ["Our DFT code, r²SCAN DFPT permittivity and Born charges with their ground state (18 atoms, 120 k-points, further k-points of its own for the field's response): 5.2 min on 4 vCPUs (Intel Xeon 6975P-C).", "Our DFT code, RPA@r²SCAN dielectric matrix at one q-point with its ground state (18 atoms, 4 k-points, 1,172 empty bands, 150 eV screening cutoff): 31 s on 16 vCPUs (AMD EPYC).", "Our DFT code, DD-RSH-CAM single point (18 atoms, 64 k-points): 4.8 min on 16 vCPUs (Intel Xeon).", "Our DFT code, r²SCAN single point (18 atoms, 32 k-points): 14 s on 4 vCPUs (Intel Xeon 6975P-C).", "Our DFT code, HSE06 single point (18 atoms, 64 k-points): 2.0 min on 16 vCPUs (AMD EPYC).", "Our DFT code, r²SCAN single point with band energies (18 atoms, 64 k-points, bands at 4 k-points): 25 s on 4 vCPUs (Intel Xeon).", "Our DFT code, r²SCAN DFPT Γ-point phonons, permittivity and Born charges with their ground state (18 atoms, 120 k-points, further k-points of its own for the field's response): 1.8 min on 16 vCPUs (AMD EPYC).", "pydefect, finite-size charge corrections, 20 runs: 2 to 3 s each on 4 vCPUs, summing to 43 s.", "Its runs, timed or not, include those on the perfect crystal, and the semilocal search for the defect's structures."]}}